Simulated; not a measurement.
{"material": "amorphous SiO₂/largely crystalline HfO₂ with an oxide layer of 75% Mg and 25% Zr", "family": "dipole layers between amorphous silica and largely crystalline hafnia", "design": {"dopant": "Zr", "codopant": "Mg", "share": 75}, "added_cations_1e14_per_cm2": {"Mg": 5.44, "Zr": 1.81}, "method": "Learned potentials made this structure. NEP89 quenched the two films, and PET-MAD relaxed them, and then, with every mass set to 25 u, melted the middle of the stack at 5000 K, held it at 3200 K for 4.5 ps, cooled it to 1400 K in 9 ps and then to 100 K, and relaxed it. r²SCAN at 500 eV (PAW, Γ point, dipole correction) then relaxed it for up to 12 steps, towards 0.12 eV/Å. Atoms tagged 0 stayed where the potentials put them, and those tagged 2 moved as one body. The undoped stacks' and crystalline oxides' values were calculated beforehand in the DFT code, with the same PAW files. A threshold shift is the vacuum step of a blank, which is the same stack with a layer of HfO₂, less this stack's.", "check_against_measurements": "This method missed its check: for six elements, differences between mean shifts were 0.32 V off, where 0.25 was allowed and predicting no change gives 0.44. That supports a large change's direction, and not its size. The other quantities are unchecked. No measured shift was compared for Zr.", "limits": "There is no silicon channel, gate metal or fixed charge, and the layer was put at the interface by hand. The potentials have no explicit long-range electrostatics. PET-MAD's energies favour large dipoles more than r²SCAN's do, so it probably exaggerates differences between layers. The slab's free faces can set its gap. The melt's height is fixed by an assumed volume for each oxide, which the added thickness mostly repeats.", "note": "This is one small glass. Its step scatters from glass to glass by 0.6 to 1.2 V, depending on the layer, so only the mean of many is a prediction. A state's shares are as the DFT code divides it among the atoms, and another division would give other shares.", "zero_of_the_shifts": "The blank only adds HfO₂ to HfO₂, which should shift nothing, yet its vacuum step lies 0.26 ± 0.05 V from that of the stack with no layer, for an unknown cause. So the zero of these shifts is unsure by about that much, and those from the blank were mostly more negative than the measured ones. This layer's mean shift is negative from the blank and positive from the stack with no layer, so the calculation doesn't show which way it moves a threshold.", "threshold_shift_of_all_cells_V": {"mean": -0.155, "standard_error": 0.074, "cells": 128, "mean_from_the_stack_with_no_layer": 0.11}, "r2SCAN": {"vacuum_step_hafnia_less_silica_eV": -0.285, "slab_gap_eV": 4.042, "highest_filled_state_shares": {"Si": 0.0, "O": 0.95, "Hf": 0.03, "Zr": 0.01, "Mg": 0.0}, "lowest_empty_state_shares": {"Si": 0.01, "O": 0.4, "Hf": 0.49, "Zr": 0.1, "Mg": 0.0}, "threshold_shift_V": -1.242, "largest_force_left_eV_per_angstrom": 0.09, "dopants": {"Mg": {"effective_coordination_number": 3.94, "oxygen_bond_angstrom": 2.014, "share_of_its_oxygens_on_Si": 0.9, "share_of_its_oxygens_on_Hf": 0.25}, "Zr": {"effective_coordination_number": 5.85, "oxygen_bond_angstrom": 2.12, "share_of_its_oxygens_on_Si": 0.08, "share_of_its_oxygens_on_Hf": 0.92}}, "Si_O_Si_bridges": 38, "oxygens_on_one_Si": 20, "O_O_bonds": 0}, "structure_from_the_learned_potentials": {"cell_angstrom": [10.5, 10.5, 29.0], "elements": "Si Si O O Si O Si O Si Si O O O O O O Si O O Si O O Si O O O O O Si O O O O Si O O Si Si O O Si O Si Si O O Si Si O O O O O O Si O O O O O O O Si O O Si O Si Si O O Si O O O Hf Hf O Hf Hf O Hf Hf O O O O O O Hf O O O O O O O O O Hf Hf O O O Hf Hf O O O Hf O O O O Hf O Hf O O Hf Hf O Hf Hf Hf Hf O O O O O Hf O Hf O O O O O Hf O O O Hf Zr Mg Zr O O O Mg O Mg Mg O O O Mg O O O Mg", "tags": "101011110001111000100001101100000001100111100011101010011100011000010001112212221112122122111221222121121112122221211122121121211122221121211122111111111111111111", "positions_angstrom": [[10.459, 5.18, 12.983], [3.743, 7.962, 6.476], [7.329, 3.453, 14.767], [6.683, 7.696, 8.371], [8.026, 2.01, 14.554], [1.235, 7.741, 9.858], [4.476, 4.409, 14.137], [2.705, 5.631, 9.629], [7.82, 4.75, 7.529], [2.595, 2.684, 7.806], [5.491, 1.182, 6.642], [8.998, 1.943, 13.227], [5.185, 3.421, 12.977], [8.334, 3.254, 11.03], [6.111, 9.785, 10.645], [7.615, 5.301, 9.048], [2.109, 6.927, 8.786], [10.08, 1.79, 8.642], [6.565, 6.621, 10.828], [6.416, 6.373, 9.256], [4.412, 10.348, 8.604], [3.906, 3.559, 8.125], [4.159, 0.345, 7.068], [3.445, 5.373, 13.347], [4.963, 1.352, 16.319], [9.396, 4.462, 7.366], [2.682, 2.92, 12.374], [4.554, 1.415, 11.025], [6.806, 7.455, 6.759], [1.114, 6.364, 7.654], [6.284, 1.548, 9.139], [2.072, 2.208, 9.242], [2.573, 7.153, 5.624], [4.028, 4.717, 9.246], [5.128, 5.672, 8.593], [1.107, 6.181, 12.416], [10.446, 8.775, 9.684], [6.64, 1.864, 7.573], [7.368, 5.939, 6.504], [0.319, 4.675, 14.486], [8.623, 7.037, 13.86], [9.056, 1.86, 15.802], [9.52, 2.6, 11.83], [9.496, 8.738, 6.831], [3.752, 9.564, 6.176], [1.523, 3.654, 7.132], [3.073, 9.326, 14.267], [0.711, 1.305, 9.676], [4.268, 4.074, 10.704], [0.493, 5.216, 5.436], [5.866, 9.374, 15.923], [6.892, 3.44, 7.296], [7.452, 7.921, 13.316], [9.544, 8.254, 8.392], [1.056, 6.641, 6.062], [9.602, 8.649, 11.045], [0.774, 10.186, 9.487], [0.079, 1.556, 11.136], [3.296, 7.754, 8.04], [2.926, 1.389, 6.915], [8.011, 1.134, 7.176], [8.933, 5.769, 12.702], [4.195, 2.772, 11.815], [10.473, 7.84, 5.879], [5.292, 7.533, 6.144], [9.605, 1.288, 7.148], [10.063, 10.273, 6.766], [5.349, 0.44, 9.903], [0.107, 3.94, 6.428], [7.954, 8.522, 6.289], [10.096, 2.412, 6.04], [5.502, 0.294, 15.224], [0.957, 1.767, 19.841], [0.761, 4.526, 17.478], [1.976, 4.053, 21.747], [8.696, 0.552, 23.129], [10.324, 5.886, 16.214], [4.694, 7.558, 21.553], [3.449, 0.554, 23.138], [6.11, 2.304, 22.028], [1.481, 2.29, 16.113], [3.374, 2.34, 16.907], [7.144, 4.808, 16.177], [9.947, 4.056, 21.542], [3.66, 4.295, 17.563], [9.946, 0.555, 21.546], [4.745, 2.307, 23.505], [2.583, 0.382, 17.81], [4.695, 0.558, 21.551], [0.863, 5.804, 22.028], [6.421, 4.128, 17.924], [3.17, 9.457, 20.162], [6.34, 2.795, 19.968], [9.944, 7.555, 21.543], [1.975, 7.556, 21.748], [6.859, 6.806, 17.17], [9.993, 2.307, 23.503], [7.553, 9.305, 23.552], [7.552, 5.8, 23.557], [2.755, 0.82, 19.751], [6.11, 9.304, 22.03], [4.202, 7.325, 17.564], [3.55, 5.783, 19.652], [2.302, 2.304, 23.564], [7.226, 7.425, 19.038], [7.896, 4.006, 19.36], [8.699, 6.05, 19.399], [2.304, 9.305, 23.563], [8.57, 8.99, 19.297], [3.448, 7.554, 23.14], [7.225, 0.554, 21.737], [4.695, 4.062, 21.553], [1.975, 0.554, 21.75], [0.554, 9.438, 19.883], [0.862, 2.304, 22.032], [3.821, 2.337, 19.037], [5.291, 7.508, 15.994], [0.934, 5.883, 19.842], [9.994, 9.3, 23.503], [8.699, 7.551, 23.129], [4.804, 4.152, 19.327], [7.552, 2.302, 23.552], [9.583, 0.306, 19.484], [3.972, 7.834, 19.579], [0.861, 9.303, 22.031], [1.303, 9.414, 17.275], [7.225, 4.054, 21.738], [10.187, 7.592, 17.331], [8.894, 4.337, 17.123], [10.357, 0.324, 17.642], [7.222, 7.552, 21.745], [3.448, 4.054, 23.139], [9.994, 5.802, 23.5], [8.698, 4.052, 23.128], [6.203, 5.736, 19.919], [8.97, 2.305, 18.956], [4.745, 5.805, 23.515], [5.419, 5.423, 15.085], [2.302, 5.805, 23.559], [2.296, 5.771, 17.994], [5.823, 8.701, 19.683], [1.777, 6.398, 16.035], [4.747, 9.307, 23.509], [6.108, 5.802, 22.036], [10.365, 7.457, 19.392], [2.472, 4.873, 11.707], [10.227, 2.568, 17.197], [10.12, 7.58, 14.112], [8.408, 6.148, 15.215], [0.13, 3.826, 12.118], [0.489, 8.196, 12.429], [6.846, 0.879, 14.488], [1.808, 3.112, 14.276], [2.332, 6.758, 14.149], [3.869, 7.931, 14.641], [2.179, 8.836, 13.032], [4.213, 0.005, 14.188], [7.23, 8.506, 11.473], [3.601, 3.407, 15.072], [1.946, 7.836, 18.456], [2.019, 9.582, 15.497], [7.75, 5.024, 11.22]]}, "structure_after_r2SCAN": {"cell_angstrom": [10.5, 10.5, 29.0], "elements": "Si Si O O Si O Si O Si Si O O O O O O Si O O Si O O Si O O O O O Si O O O O Si O O Si Si O O Si O Si Si O O Si Si O O O O O O Si O O O O O O O Si O O Si O Si Si O O Si O O O Hf Hf O Hf Hf O Hf Hf O O O O O O Hf O O O O O O O O O Hf Hf O O O Hf Hf O O O Hf O O O O Hf O Hf O O Hf Hf O Hf Hf Hf Hf O O O O O Hf O Hf O O O O O Hf O O O Hf Zr Mg Zr O O O Mg O Mg Mg O O O Mg O O O Mg", "tags": "101011110001111000100001101100000001100111100011101010011100011000010001112212221112122122111221222121121112122221211122121121211122221121211122111111111111111111", "positions_angstrom": [[10.606, 5.245, 12.83], [3.743, 7.962, 6.476], [7.53, 3.481, 14.617], [6.683, 7.696, 8.371], [8.268, 2.056, 14.474], [1.242, 7.753, 9.848], [4.676, 4.464, 14.0], [2.708, 5.626, 9.611], [7.82, 4.75, 7.529], [2.595, 2.684, 7.806], [5.491, 1.182, 6.642], [9.288, 2.053, 13.192], [5.345, 3.415, 12.863], [8.424, 3.276, 10.999], [6.151, 9.77, 10.611], [7.615, 5.301, 9.048], [2.109, 6.927, 8.786], [10.08, 1.79, 8.642], [6.582, 6.62, 10.827], [6.416, 6.373, 9.256], [4.412, 10.348, 8.604], [3.906, 3.559, 8.125], [4.159, 0.345, 7.068], [3.658, 5.41, 13.174], [5.228, 1.455, 16.086], [9.396, 4.462, 7.366], [2.78, 2.908, 12.379], [4.566, 1.384, 11.002], [6.806, 7.455, 6.759], [1.114, 6.364, 7.654], [6.284, 1.548, 9.139], [2.072, 2.208, 9.242], [2.573, 7.153, 5.624], [4.028, 4.717, 9.246], [5.128, 5.672, 8.593], [1.276, 6.25, 12.328], [10.452, 8.786, 9.668], [6.64, 1.864, 7.573], [7.368, 5.939, 6.504], [0.468, 4.682, 14.308], [8.8, 7.109, 13.757], [9.261, 1.915, 15.739], [9.669, 2.678, 11.753], [9.496, 8.738, 6.831], [3.752, 9.564, 6.176], [1.523, 3.654, 7.132], [3.353, 9.379, 14.059], [0.736, 1.291, 9.643], [4.288, 4.046, 10.67], [0.493, 5.216, 5.436], [6.087, 9.453, 15.784], [6.892, 3.44, 7.296], [7.522, 7.914, 13.321], [9.544, 8.254, 8.392], [1.056, 6.641, 6.062], [9.64, 8.689, 11.039], [0.795, 10.179, 9.426], [0.167, 1.559, 11.108], [3.296, 7.754, 8.04], [2.926, 1.389, 6.915], [8.011, 1.134, 7.176], [9.088, 5.859, 12.566], [4.276, 2.751, 11.792], [10.473, 7.84, 5.879], [5.292, 7.533, 6.144], [9.605, 1.288, 7.148], [10.063, 10.273, 6.766], [5.364, 0.422, 9.894], [0.107, 3.94, 6.428], [7.954, 8.522, 6.289], [10.096, 2.412, 6.04], [5.76, 0.352, 15.038], [1.311, 1.858, 19.611], [1.029, 4.596, 17.298], [2.32, 4.138, 21.533], [9.04, 0.637, 22.915], [10.568, 5.938, 16.058], [5.039, 7.643, 21.339], [3.793, 0.64, 22.924], [6.454, 2.389, 21.814], [1.731, 2.319, 16.014], [3.642, 2.388, 16.755], [7.388, 4.848, 16.018], [10.291, 4.142, 21.328], [3.914, 4.344, 17.404], [10.29, 0.64, 21.332], [5.089, 2.393, 23.291], [2.921, 0.413, 17.618], [5.039, 0.643, 21.336], [1.207, 5.89, 21.814], [6.673, 4.187, 17.744], [3.496, 9.512, 19.993], [6.656, 2.868, 19.776], [10.288, 7.641, 21.329], [2.32, 7.641, 21.534], [7.136, 6.865, 16.963], [10.338, 2.392, 23.289], [7.898, 9.39, 23.338], [7.897, 5.885, 23.343], [3.092, 0.872, 19.558], [6.454, 9.39, 21.816], [4.466, 7.342, 17.323], [3.869, 5.869, 19.451], [2.647, 2.39, 23.35], [7.56, 7.493, 18.818], [8.191, 4.103, 19.176], [9.025, 6.128, 19.208], [2.648, 9.39, 23.349], [8.887, 9.06, 19.111], [3.792, 7.64, 22.926], [7.569, 0.639, 21.523], [5.039, 4.147, 21.339], [2.319, 0.64, 21.536], [0.884, 9.527, 19.67], [1.207, 2.389, 21.818], [4.159, 2.382, 18.847], [5.578, 7.57, 15.784], [1.263, 5.97, 19.633], [10.339, 9.386, 23.289], [9.043, 7.636, 22.915], [5.098, 4.22, 19.137], [7.896, 2.387, 23.338], [9.881, 0.366, 19.298], [4.283, 7.902, 19.363], [1.206, 9.389, 21.817], [1.601, 9.505, 17.073], [7.57, 4.14, 21.524], [10.451, 7.643, 17.144], [9.138, 4.401, 16.986], [10.662, 0.397, 17.467], [7.566, 7.637, 21.531], [3.792, 4.139, 22.925], [10.338, 5.887, 23.286], [9.042, 4.137, 22.914], [6.548, 5.792, 19.713], [9.274, 2.374, 18.828], [5.089, 5.89, 23.3], [5.668, 5.468, 14.888], [2.646, 5.89, 23.345], [2.593, 5.842, 17.79], [6.134, 8.74, 19.421], [2.015, 6.435, 15.812], [5.091, 9.392, 23.295], [6.452, 5.887, 21.822], [10.694, 7.543, 19.192], [2.533, 4.827, 11.66], [10.492, 2.646, 17.091], [10.274, 7.704, 13.968], [8.669, 6.157, 15.068], [0.275, 3.949, 11.867], [0.688, 8.271, 12.323], [7.13, 0.892, 14.317], [1.975, 3.169, 14.238], [2.599, 6.83, 13.961], [4.142, 7.984, 14.435], [2.429, 8.881, 12.842], [4.503, 0.051, 13.968], [7.258, 8.505, 11.481], [3.794, 3.502, 14.955], [2.244, 7.92, 18.234], [2.306, 9.667, 15.284], [7.764, 5.019, 11.256]]}, "run_times": ["melt and quench of 2 cells with the learned potential PET-MAD, 64 runs (162 atoms): 2,016 to 4,498 s each on 4 vCPUs (AMD EPYC, Intel Xeon).", "r²SCAN relaxation, 128 runs (162 atoms): 100 to 1,011 s each on 16 vCPUs (AMD EPYC, Intel Xeon).", "HSE06 single point, 4 runs (162 atoms): 415 to 846 s each on 16 vCPUs (AMD EPYC, Intel Xeon)."]}